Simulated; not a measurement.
{"formula": "RuTa3Se8", "space_group": "Imm2", "property": "Bader charges", "method": {"name": "r²SCAN+rVV10, with Bader's analysis of the density", "program": "our DFT code", "known_error": "In our tests on over 100 crystals, our DFT code's and VASP's mean charges of an element differed by 0.01 e in the median, and by about 0.3 e at most, in perchlorates, where our DFT code's match a calculation with all the electrons."}, "notes": ["Sites are numbered by element in the order of the structure's list, and are given only where an element's atoms differ by 0.05 e or more.", "A Bader charge is not an oxidation state: in a salt it's usually smaller, and in an alloy it also counts how the atoms share the space.", "Our own script averages the atoms' charges, and gives any maximum of the density on a bond between two like atoms of a non-metal or metalloid to those atoms.", "Electrons between the atoms, as in an electride, count as an atom's unless the density has a maximum there.", "The values leave out spin–orbit coupling.", "The remaining notes are on the crystal's structure and ground state.", "The magnetic orders were compared without spin–orbit coupling, which is strong on Ta, and can change which is lowest.", "r²SCAN+rVV10 can give a metal moments that are too large, or that the real one lacks, and can choose the wrong order."], "structure": {"cell": {"a": 3.459, "b": 25.609, "c": 5.857}, "sites": [["Ru", "2a", 0, 0, 0], ["Ta", "2b", 0, 0.5, 0.0115], ["Ta", "4d", 0, 0.2503, 0.993], ["Se", "4d", 0, 0.0647, 0.6769], ["Se", "4d", 0, 0.1842, 0.3269], ["Se", "4d", 0, 0.3148, 0.3286], ["Se", "4d", 0, 0.4394, 0.663]], "relaxed_in": "r²SCAN+rVV10", "starting_structure": "a calculated one, made by putting other elements into a structure from the Materials Project or the Crystallography Open Database and relaxing it with the learned potential PET-OMat"}, "values": {"mean_charges_e": {"Ru": 0.36, "Ta": 1.65, "Se": -0.67}, "charges_of_unlike_sites_e": {"Ta1": 1.73, "Ta2": 1.62, "Se1": -0.61, "Se2": -0.83, "Se3": -0.83, "Se4": -0.38}, "mean_basin_volumes_Å3": {"Ru": 15.4, "Ta": 13.7, "Se": 25.4}}, "ground_state": {"method": "r²SCAN+rVV10", "program": "our DFT code", "energy_above_hull_meV_per_atom": 24, "magnetic_order": "antiferromagnetic"}, "notes_on_the_results": {"notes": ["The remaining notes are on the crystal's structure and ground state.", "Spin–orbit coupling takes the ground state's density of states at the Fermi level from 0.30 to 0.21 per eV per atom."]}, "run_times": {"this_property": ["Our DFT code, r²SCAN+rVV10 single point with Bader charges (24 atoms, 196 k-points, spin-polarised): 4.9 min on 16 vCPUs (AMD EPYC)."]}}